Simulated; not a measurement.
{"formula": "OsCl4", "space_group": "Cmmm", "property": "phonon spectrum", "method": {"name": "harmonic phonons by finite displacements in r²SCAN+rVV10", "program": "The DFT code for the forces and phonopy 4.13 for the interpolation, with our own scripts for the force constants and sums", "known_error": "In our tests of r²SCAN on magnetic insulators, mostly with a U, the highest optical frequency at Γ, without any longitudinal shift, was typically 1% from the measured one and at worst 35% (17 crystals), and the entropy, which lacks the spins' part, up to 22% too low (4)."}, "notes": ["The force constants are from frozen waves at 8 distinct wavevectors, on a superlattice that is at least 13 Å across.", "The LO–TO splitting is from Born charges and ε∞ found by perturbation theory with PBEsol+U, on the crystal as relaxed in PBEsol+U, with a U of 2.5 eV on Os, so the longitudinal modes and the highest frequency are less sure than the rest.", "The optical frequencies at Γ are without the shift of the longitudinal modes.", "The sums over the modes are given whether or not the crystal survives to each temperature, and leave out anharmonicity, thermal expansion and the spins' part.", "An instability between the calculated wavevectors could be missed, as could a weak one to a uniform strain.", "The Debye temperature is that of a Debye spectrum with the same mean frequency, and can lie far from the usual one, which rests on the sound waves.", "The dispersion's lines are in the reciprocal axes of the conventional cell, and run from Γ up to the wave that doubles the primitive cell. A point with * is interpolated, which is least sure for the lowest branches, and can make a real mode imaginary. At ζ = 0 the longitudinal modes have their shift for that direction.", "Wavevectors q are in the reciprocal axes of the conventional cell.", "The values leave out spin–orbit coupling.", "The remaining notes are on the crystal's structure and ground state.", "Without a U, the gap in r²SCAN+rVV10 of a compound with moments on an open d shell can be several times too narrow.", "The magnetic orders were compared without spin–orbit coupling, which is strong on Os, and can change which is lowest.", "r²SCAN+rVV10 can choose the wrong magnetic order, or give one to a crystal that really has none."], "caution": "The crystal's structure or ground state is in some doubt; see the notes after the results.", "structure": {"cell": {"a": 7.949, "b": 8.169, "c": 3.585}, "sites": [["Os", "2a", 0, 0, 0], ["Cl", "4g", 0.2846, 0, 0], ["Cl", "4j", 0, 0.1911, 0.5]], "relaxed_in": "r²SCAN+rVV10", "starting_structure": "a calculated one from the Materials Project"}, "values": {"has_imaginary_modes": false, "highest_frequency_cm-1": 387, "optical_frequencies_at_gamma_cm-1": [26, 129, 139, 150, 196, 198, 284, 289, 296, 307, 359, 376], "highest_longitudinal_frequency_at_gamma_cm-1": 386, "frequencies_at_zone_boundary_cm-1": {"q = (1/2, 1/2, 0)": [23, 30, 49, 54, 130, 138, 145, 191, 196, 284, 290, 294, 310, 370, 379], "q = (1, 0, 0)": [34, 42, 53, 69, 129, 140, 143, 186, 190, 284, 290, 296, 314, 363, 375], "q = (1, 0, 1/2)": [70, 78, 91, 123, 149, 149, 169, 206, 207, 270, 277, 294, 309, 348, 374], "q = (1/2, 1/2, 1/2)": [82, 89, 99, 124, 146, 150, 170, 202, 205, 271, 274, 296, 308, 358, 368], "q = (0, 0, 1/2)": [89, 93, 102, 124, 145, 154, 168, 198, 205, 272, 274, 301, 308, 341, 371]}, "dispersion_cm-1": {"(ζ, 0, 0)": {"ζ = 0": [0, 0, 0, 26, 129, 139, 150, 196, 198, 284, 289, 296, 307, 376, 386], "ζ = 1/4*": [16, 16, 25, 38, 130, 139, 148, 195, 197, 284, 289, 296, 308, 374, 387], "ζ = 1/2*": [30, 34, 39, 54, 130, 138, 145, 192, 195, 284, 290, 296, 309, 371, 384], "ζ = 3/4*": [39, 39, 48, 65, 129, 139, 143, 188, 192, 284, 290, 296, 311, 367, 378], "ζ = 1": [34, 42, 53, 69, 129, 140, 143, 186, 190, 284, 290, 296, 314, 363, 375]}, "(0, ζ, 0)": {"ζ = 0": [0, 0, 0, 26, 129, 139, 151, 196, 197, 284, 289, 298, 307, 359, 376], "ζ = 1/4*": [8, 17, 21, 36, 129, 139, 150, 194, 197, 283, 291, 297, 309, 359, 375], "ζ = 1/2*": [21, 30, 39, 52, 129, 138, 147, 191, 194, 282, 292, 296, 312, 360, 374], "ζ = 3/4*": [31, 39, 49, 64, 129, 139, 144, 187, 191, 283, 291, 296, 313, 362, 374], "ζ = 1": [34, 42, 53, 69, 129, 140, 143, 186, 190, 284, 290, 296, 314, 363, 375]}, "(0, 0, ζ)": {"ζ = 0": [0, 0, 0, 26, 129, 149, 150, 196, 197, 289, 296, 307, 316, 359, 376], "ζ = 1/8*": [18, 19, 48, 54, 129, 148, 155, 194, 196, 280, 302, 304, 318, 357, 376], "ζ = 1/4*": [41, 54, 82, 106, 126, 145, 171, 186, 196, 271, 301, 301, 318, 351, 375], "ζ = 3/8*": [66, 88, 111, 112, 143, 144, 175, 192, 197, 267, 288, 300, 313, 344, 373], "ζ = 1/2": [89, 93, 102, 124, 145, 154, 168, 198, 205, 272, 274, 301, 308, 341, 371]}}, "density_of_states": {"bin_width_cm-1": 20, "percent_of_modes": [1, 4, 6, 5, 5, 4, 7, 10, 4, 10, 3, 0, 0, 6, 11, 9, 0, 3, 10, 0]}, "mean_frequency_cm-1": 201, "mean_frequency_by_element_cm-1": {"Os": 144, "Cl": 215}, "debye_temperature_of_the_mean_frequency_K": 386, "widest_gap_cm-1": 60, "branch_groups": [{"branches": 9, "range_cm-1": [0, 207], "kinetic_energy_percent": {"Cl": 73, "Os": 27}}, {"branches": 4, "range_cm-1": [267, 318], "kinetic_energy_percent": {"Cl": 91}}, {"branches": 2, "range_cm-1": [341, 387], "kinetic_energy_percent": {"Cl": 88, "Os": 12}}], "zero_point_energy_meV_per_atom": 37.4, "vibrational_free_energy_meV_per_atom": {"50 K": 37, "100 K": 33, "200 K": 15, "298 K": -14, "600 K": -142, "1000 K": -370}, "vibrational_entropy_J_per_K_mol_atoms": {"50 K": 4.3, "100 K": 11.1, "200 K": 23.1, "298 K": 31.8, "600 K": 48.3, "1000 K": 60.9}, "isochoric_heat_capacity_J_per_K_mol_atoms": {"50 K": 6.6, "100 K": 13.6, "200 K": 20.4, "298 K": 22.7, "600 K": 24.3, "1000 K": 24.7}, "isochoric_specific_heat_at_298_K_J_per_g_K": 0.341, "mean_on_site_force_constant_N_per_m": {"Os": 346, "Cl": 119}, "rms_displacement_along_one_axis_at_298_K_Å": {"Os": 0.112, "Cl": 0.143}, "rms_displacement_along_one_axis_at_0_K_Å": {"Os": 0.034, "Cl": 0.058}, "rms_displacement_by_axis_at_298_K_Å": {"Os": {"a": 0.134, "b": 0.116, "c": 0.08}, "Cl": {"a": 0.158, "b": 0.149, "c": 0.12}}}, "ground_state": {"method": "r²SCAN+rVV10", "program": "dft", "energy_above_hull_meV_per_atom": 0, "magnetic_order": "antiferromagnetic"}, "notes_on_the_results": {"notes": ["The zone's boundary is listed only where a wave doubles the cell. The softest mode there has 58% of its kinetic energy on Os and 42% on Cl.", "The forces are those of its calculated antiferromagnetic order at 0 K.", "The remaining notes are on the crystal's structure and ground state.", "Learned potentials relaxed some other structures of this formula and put them higher, and DFT didn't calculate them, so one may still be lower.", "By the formula's charges, its Os has four 5d electrons, and in an octahedron spin–orbit coupling usually leaves such an ion with no moment (J = 0). So the real crystal may well have no moments on Os, and no order of them. In our tests K₂OsBr₆ and Ba₂YIrO₆ kept their moments even with the coupling, though both are really non-magnetic (Warzanowski et al., doi:10.1103/PhysRevB.108.125120, 2023; and Hammerath et al., arXiv:1707.06027, 2017)."]}, "run_times": {"this_property": ["r²SCAN+rVV10 single point, 37 runs (spin-polarised): from 9 s (10 atoms, 216 k-points) to 91 s (40 atoms, 54 k-points) on 16 vCPUs, summing to 21 min.", "PBEsol+U single point, 5 runs (10 atoms, spin-polarised): from 6 s (24 k-points, light settings) to 24 s (192 k-points) on 4 vCPUs (AMD EPYC), summing to 53 s.", "PBEsol+U search for the lowest filling of the orbitals, 2 runs (10 atoms, 12 k-points, spin-polarised, light settings): 3 to 4 s each on 4 vCPUs (AMD EPYC).", "PBEsol+U relaxation, 2 runs (10 atoms, spin-polarised): 12 s (168 k-points, 2 steps) and 14 s (84 k-points, 9 steps) on 16 vCPUs (AMD EPYC).", "PBEsol+U relaxation (10 atoms, 72 k-points, spin-polarised, 2 steps): 14 s on 4 vCPUs (AMD EPYC).", "PBEsol+U single point with band energies (10 atoms, 168 k-points, bands at 118 k-points, spin-polarised): 13 s on 16 vCPUs (AMD EPYC).", "PBEsol+U single point with band energies (10 atoms, 168 k-points, bands at 15 k-points, spin-polarised): 20 s on 4 vCPUs (AMD EPYC).", "PBEsol+U DFPT permittivity and Born charges with their ground state (10 atoms, 90 k-points, further k-points of its own for the field's response, spin-polarised): 36 s on 16 vCPUs (AMD EPYC).", "phonopy, phonon spectrum and thermal properties from given force constants (5 atoms): 3 s on 4 vCPUs (AMD EPYC).", "phonopy, phonon density of states from given force constants (5 atoms): 2 s on 4 vCPUs (AMD EPYC).", "phonopy, phonon dispersion from given force constants (5 atoms): 2 s on 4 vCPUs (AMD EPYC).", "Together these used 6.0 vCPU-hours."]}}